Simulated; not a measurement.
{"series": "Guests making the same hops into vacancies of amorphous Ta₅₀C₂₅N₂₅, in which only the guest changes", "guest": "Ga", "host": "amorphous Ta₅₀C₂₅N₂₅", "what": "One Ga atom on a site of Ta, hopping into a vacancy of that site's element beside it. A real glass needn't diffuse by vacancies, which can close up, above all when it's warm.", "method": "Plane-wave PAW DFT in our DFT code, in neutral cells at the host's own lattice, with a Gaussian smearing of 0.1 eV and no vibrational terms. r²SCAN relaxed the atoms to about 0.025 eV/Å, and ran climbing-image elastic bands to 0.06, at the one k-point (¼, ¼, ¼) and without the program's default test that a top has only one unstable direction. Its energies are single points with a search for lower electronic states, on a shifted 2×2×2 mesh, with a smooth cutoff centred on 510 eV, and are extrapolated to no smearing. PBEsol and RPBE have the same structures, scaled to the host's volume in that functional, with no relaxation or search of their own, so a very low barrier can come out negative. They start from r²SCAN's state, or for a foreign guest from V to Ni afresh, with a moment on it.", "search": "The learned potential PET-MAD-S 1.6 tried 24 random vacancies, each with up to three of its nearest like atoms. 22 stayed open at both ends of a hop with a barrier, and each took its easiest such hop. r²SCAN ran 12 of them for the host's own atom, and these are among those that it confirmed. So they aren't a fair sample of all its sites, and probably favour that atom over a guest. A guest starts from that atom's band. The potential also relaxed three bowed paths for it, and r²SCAN ran the lowest that went another way, if that was about as low. Other neighbours' hops, and the vacancy's way back round the guest, weren't tried.", "definitions": "The substitution energy is that of exchanging a host atom for the guest, with both elements as reservoirs. It and the binding count from any lower state to which the host relaxed once its atom was put back (host_settled_by_eV). A vacancy's formation energy is against its own element too. The binding is positive where the guest makes the vacancy cheaper to form. The barrier is the path's top over its start. The activation over the host's own atom is the guest's barrier, less that atom's on the same hop and less the binding. An element's reference is its crystal, relaxed in each functional: orthorhombic (α) Ga; body-centred cubic Ta. A rate is (kT/h) exp(−barrier/kT), with that prefactor assumed, for a guest that is already at the start. It ignores the hop back, and so is no rate of diffusion. Neighbours lie within 0.45 Å of the sum of the two covalent radii. Charges and volumes are Bader's, and are null where the program warned of unstable basins at or beside the guest, and for Be, whose charges proved erratic. Moments are Hirshfeld's, and in a host that is otherwise no magnet a small one on the cell alone may be an artefact. atoms_near lists those within 3.6 Å of the guest, by their x, y and z from it in Å. band is at the one k-point, and gives each image's distance of the guest from its start in Å, and its energy in eV. Of the other bands, an unfinished one was usually stopped as too high, so its top is no saddle, and one to no well ends under 0.05 eV below its top. band's_warnings are the program's own codes. estimated_change_at_a_relaxed_volume_eV comes from the pressures and the bulk modulus, and isn't included in any value.", "lab_check": "This sort of host hasn't been checked. In metallic glasses, changes between guests in the main method's mean activation over the host's own atom missed those in measured activation energies of diffusion by 105% of their size.", "known_errors": "Sites differ, and one guest's barriers in one host scatter by a median 60% of their mean. A missed path leaves a barrier too high. Twice as many bowed paths from another seed moved 48 barriers by a mean of 0.000 eV (0.0% of their mean size). Going from the one k-point to the mesh moved 1309 barriers of voids and vacancies by a mean of 0.05 eV (5% of their mean size), and a 3×3×3 mesh then moved 16 voids' barriers by a mean of 0.02 eV (1% of their mean size). VASP's r²SCAN, on the same structures, differed from 23 barriers by a mean of 0.005 eV (0.5% of their mean size). The test of a top's order left 13 voids' barriers unchanged, 12 of them in metallic glasses. Three more, in trial cells of nitrides, gave no comparison, as the repeat found a lower start. No larger cell was tried.", "the_host": {"cells": "3 periodic cells with no surface, chosen from four or five for a low energy and no strong Bragg peak, though so small a cell can be partly ordered or demixed. Learned potentials quenched them from the melt (NEP89, under 1 GPa, at about 800 K/ps; PET-MAD-S 1.6 at about 400 K/ps), with springs to keep hot anions from pairing. The learned PET-MAD-S 1.6 annealed each briefly and kept whichever of 370 or more local disturbances, swaps of unlike atoms among them, lowered it, and r²SCAN relaxed it to about zero stress. Such a glass can still settle further, and a deposited film can be more porous, less pure or crystalline.", "atoms_in_a_cell": {"C": 28, "N": 28, "Ta": 56}, "in_r²SCAN_without_spin": {"density_g_cm3": 13.26, "one_cell's_rough_bulk_modulus_GPa": 240, "states_at_the_Fermi_level_per_eV_and_atom": 0.29, "mean_Bader_charges_e": {"C": -1.75, "N": -1.7, "Ta": 1.73}}}, "over_the_hops": {"on_Ta_sites": {"substitution_energy_eV": {"count": 4, "mean": {"r²SCAN": 2.2, "PBEsol": 2.25, "RPBE": 2.14}, "r²SCAN's_range": [1.41, 2.78], "r²SCAN's_standard_error": 0.3, "methods'_agreement_beyond_0.05_eV": {"on_each_member's_sign": {"agree": 4, "disagree": 0}, "on_each_pair's_order": {"agree": 6, "disagree": 0}}}, "binding_to_the_vacancy_eV": null, "barrier_eV": {"count": 2, "mean": {"r²SCAN": 0.34, "PBEsol": 0.13, "RPBE": 0.28}, "r²SCAN's_range": [0.28, 0.39], "r²SCAN's_standard_error": 0.06, "methods'_agreement_beyond_0.05_eV": {"on_each_member's_sign": {"agree": 2, "disagree": 0}, "on_each_pair's_order": {"agree": 0, "disagree": 0, "too_close_to_tell": 1}}}, "activation_over_the_host's_own_atom_eV": null}}, "hops": [{"hop": 1, "cell": 1, "between_sites_of": "Ta", "no_binding": "Beside the vacancy the guest led to an arrangement that is lower for the host's own atom too, and that gain would count as binding.", "barrier_eV": {"r²SCAN": 0.39, "PBEsol": 0.12, "RPBE": 0.37}, "end_over_start_eV": {"r²SCAN": 0.34, "PBEsol": 0.11, "RPBE": 0.36}, "substitution_energy_eV": {"r²SCAN": 1.41, "PBEsol": 1.54, "RPBE": 1.46}, "barrier_of_the_host's_own_atom_eV": {"r²SCAN": 1.54, "PBEsol": 1.58, "RPBE": 1.54}, "vacancy's_formation_energy_with_no_guest_eV": {"r²SCAN": 2.7, "PBEsol": 3.16, "RPBE": 2.43}, "barrier_in_VASP_on_the_same_structures_eV": {"r²SCAN": 0.39}, "log10_of_the_hop's_rate_per_s": {"100 °C": {"r²SCAN": 7.6, "PBEsol": 11.3, "RPBE": 7.9, "spread": 3.7}, "400 °C": {"r²SCAN": 10.2, "PBEsol": 12.3, "RPBE": 10.4, "spread": 2.1}}, "in_r²SCAN": {"with_no_vacancy": {"distance_from_the_site_Å": 0.4, "neighbours": {"C": {"count": 2, "shortest_Å": 2.08, "mean_Å": 2.1}, "Ta": {"count": 7, "shortest_Å": 2.68, "mean_Å": 2.92}}, "charge_e": 0.25, "volume_Å³": 14.5, "moment_μB": 0.0}, "at_the_start": {"neighbours": {"C": {"count": 2, "shortest_Å": 2.03, "mean_Å": 2.03}, "Ta": {"count": 4, "shortest_Å": 2.69, "mean_Å": 2.92}}, "charge_e": 0.46, "volume_Å³": 17.1, "moment_μB": 0.0, "atoms_near": "C -0.32 1.98 0.34; C -0.80 -0.98 -1.60; Ta 0.62 0.90 2.46; Ta -0.23 -2.66 -0.55; Ta 0.65 -2.01 2.17; Ta -0.97 0.61 -3.01; C -3.06 -1.08 0.48; N 1.62 -2.84 0.35; N 2.74 -0.31 -1.93; Ta -2.63 0.07 2.28; C 0.34 2.08 -2.77; Ta 3.09 -1.73 -0.61"}, "at_the_top": {"neighbours": {"C": {"count": 2, "shortest_Å": 2.14, "mean_Å": 2.17}, "N": {"count": 1, "shortest_Å": 2.04, "mean_Å": 2.04}, "Ta": {"count": 5, "shortest_Å": 2.97, "mean_Å": 3.22}}, "charge_e": 1.11, "volume_Å³": 13.5, "moment_μB": 0.0, "atoms_near": "N 1.47 -1.11 -0.87; C -0.67 1.14 -1.68; C -1.39 1.20 1.22; N 1.55 1.98 0.27; C -1.92 -1.82 -0.76; Ta -2.08 -0.23 -2.11; Ta 0.14 2.76 1.59; Ta -0.48 0.01 3.25; Ta -2.23 2.42 -0.56; Ta 2.02 -2.64 0.32; Ta 0.41 3.00 -1.54; Ta 2.63 1.00 2.06"}, "moving_most_across_the_top": "the guest", "at_the_end": {"neighbours": {"C": {"count": 2, "shortest_Å": 2.09, "mean_Å": 2.17}, "N": {"count": 2, "shortest_Å": 2.01, "mean_Å": 2.06}, "Ta": {"count": 5, "shortest_Å": 3.06, "mean_Å": 3.19}}, "charge_e": 1.25, "volume_Å³": 12.5, "moment_μB": 0.0}, "jump_Å": 1.97, "neighbours_left_behind": 4, "other_atoms_that_moved_over_1_Å": [], "band": [[0.0, 0.0], [0.3, 0.06], [0.6, 0.17], [0.9, 0.27], [1.1, 0.29], [1.5, 0.41], [1.6, 0.43], [2.0, 0.38]], "moved_with_spin": false, "rise_in_the_cell's_pressure_from_start_to_top_GPa": -0.97, "estimated_change_at_a_relaxed_volume_eV": {"barrier": -0.02}}}, {"hop": 2, "cell": 2, "between_sites_of": "Ta", "no_barrier": "From both sites the guest relaxed to within 1 Å of one place, so it makes no hop between them.", "no_binding": "The guest's places with and without the vacancy are 1.3 Å apart, so the difference between two sites might count as binding.", "doubts": ["At the start, the guest lies over 1 Å from its place in the hop of the host's own atom."], "substitution_energy_eV": {"r²SCAN": 2.08, "PBEsol": 2.2, "RPBE": 1.93}, "barrier_of_the_host's_own_atom_eV": {"r²SCAN": 1.11, "PBEsol": 1.12, "RPBE": 0.91}, "vacancy's_formation_energy_with_no_guest_eV": {"r²SCAN": 2.4, "PBEsol": 2.93, "RPBE": 2.15}, "in_r²SCAN": {"with_no_vacancy": {"distance_from_the_site_Å": 0.6, "neighbours": {"C": {"count": 1, "shortest_Å": 2.25, "mean_Å": 2.25}, "N": {"count": 1, "shortest_Å": 2.26, "mean_Å": 2.26}, "Ta": {"count": 7, "shortest_Å": 2.63, "mean_Å": 2.96}}, "charge_e": 0.22, "volume_Å³": 14.7, "moment_μB": 0.0}, "at_the_start": {"neighbours": {"C": {"count": 3, "shortest_Å": 2.02, "mean_Å": 2.07}, "Ta": {"count": 4, "shortest_Å": 3.0, "mean_Å": 3.18}}, "charge_e": 1.17, "volume_Å³": 13.9, "moment_μB": 0.0, "atoms_near": "C 0.07 -1.42 -1.43; C -0.47 1.17 1.63; C -0.69 1.33 -1.50; C 0.26 2.46 -1.58; Ta -1.08 2.79 0.26; C -0.61 -2.95 0.84; Ta 0.56 0.06 3.12; C 2.34 -2.03 0.81; Ta -1.17 -0.41 -2.96; C 2.73 0.13 -1.81; N -3.08 -0.90 -0.80; Ta -1.71 -2.70 -0.99; Ta 1.19 -3.11 -0.67; Ta 0.85 -2.66 2.24"}}}, {"hop": 3, "cell": 2, "between_sites_of": "Ta", "no_barrier": "The guest hardly rests at its start, as its path rises by under 0.05 eV, on the band or in the single points.", "no_binding": "The pair falls from its start with hardly any barrier, so that is no resting place.", "substitution_energy_eV": {"r²SCAN": 2.52, "PBEsol": 2.48, "RPBE": 2.45}, "barrier_of_the_host's_own_atom_eV": {"r²SCAN": 0.99, "PBEsol": 0.83, "RPBE": 0.94}, "vacancy's_formation_energy_with_no_guest_eV": {"r²SCAN": 2.45, "PBEsol": 3.0, "RPBE": 2.22}, "in_r²SCAN": {"with_no_vacancy": {"distance_from_the_site_Å": 0.5, "neighbours": {"C": {"count": 1, "shortest_Å": 2.02, "mean_Å": 2.02}, "N": {"count": 1, "shortest_Å": 2.14, "mean_Å": 2.14}, "Ta": {"count": 9, "shortest_Å": 2.77, "mean_Å": 2.98}}, "charge_e": 0.62, "volume_Å³": 12.6, "moment_μB": 0.0}, "at_the_start": {"neighbours": {"C": {"count": 3, "shortest_Å": 2.06, "mean_Å": 2.26}, "N": {"count": 1, "shortest_Å": 2.03, "mean_Å": 2.03}, "Ta": {"count": 8, "shortest_Å": 2.85, "mean_Å": 3.01}}, "charge_e": 0.88, "volume_Å³": 12.4, "moment_μB": 0.0, "atoms_near": "N 1.06 0.84 1.52; C -1.41 0.01 -1.51; C 1.49 0.90 -1.59; C -1.59 0.73 1.59; Ta -2.85 -0.18 0.07; Ta 2.55 -0.97 -0.90; C 1.00 -2.24 -1.77; Ta 0.60 -2.95 0.36; Ta 2.27 -0.77 1.88; Ta 0.40 -0.33 -3.02; Ta -0.32 -0.27 3.03; Ta -1.23 -2.28 -1.66; Ta 2.44 1.90 0.07; N 0.79 -2.09 2.38"}}}, {"hop": 4, "cell": 3, "between_sites_of": "Ta", "no_binding": "The guest's places with and without the vacancy are 1.6 Å apart, so the difference between two sites might count as binding.", "doubts": ["Some of these results are doubtful; see the notes after them."], "barrier_eV": {"r²SCAN": 0.28, "PBEsol": 0.14, "RPBE": 0.19}, "end_over_start_eV": {"r²SCAN": -0.13, "PBEsol": -0.25, "RPBE": -0.16}, "substitution_energy_eV": {"r²SCAN": 2.78, "PBEsol": 2.79, "RPBE": 2.71}, "barrier_of_the_host's_own_atom_eV": {"r²SCAN": 1.76, "PBEsol": 1.78, "RPBE": 1.61}, "vacancy's_formation_energy_with_no_guest_eV": {"PBEsol": 3.62, "RPBE": 2.88}, "log10_of_the_hop's_rate_per_s": {"100 °C": {"r²SCAN": 9.1, "PBEsol": 11.1, "RPBE": 10.3, "spread": 2.0}, "400 °C": {"r²SCAN": 11.1, "PBEsol": 12.1, "RPBE": 11.7, "spread": 1.0}}, "in_r²SCAN": {"with_no_vacancy": {"distance_from_the_site_Å": 0.4, "neighbours": {"N": {"count": 4, "shortest_Å": 2.0, "mean_Å": 2.05}, "Ta": {"count": 6, "shortest_Å": 2.72, "mean_Å": 2.92}}, "charge_e": 1.16, "volume_Å³": 10.5, "moment_μB": 0.0}, "at_the_start": {"neighbours": {"C": {"count": 1, "shortest_Å": 1.87, "mean_Å": 1.87}, "N": {"count": 2, "shortest_Å": 1.84, "mean_Å": 1.86}, "Ta": {"count": 4, "shortest_Å": 2.91, "mean_Å": 3.17}}, "charge_e": 1.48, "volume_Å³": 11.2, "moment_μB": 0.0, "atoms_near": "N 1.80 -0.39 0.07; C -1.21 1.35 0.48; N -0.91 -1.54 -0.60; Ta -0.30 2.79 -0.75; N -0.20 1.73 -2.55; Ta 1.94 -2.37 0.87; C 1.63 -1.05 2.59; Ta -2.87 -1.18 -1.03; Ta -1.15 -3.03 0.75; N 1.52 -1.44 -2.61; N -1.58 -1.79 2.36; Ta 2.96 0.40 1.61; Ta -0.29 -2.53 -2.34; Ta 3.19 -0.34 -1.43; Ta -1.27 2.49 2.26"}, "at_the_top": {"neighbours": {"C": {"count": 1, "shortest_Å": 1.91, "mean_Å": 1.91}, "N": {"count": 2, "shortest_Å": 1.84, "mean_Å": 2.03}, "Ta": {"count": 4, "shortest_Å": 2.7, "mean_Å": 3.07}}, "charge_e": 1.13, "volume_Å³": 12.7, "moment_μB": 0.0, "atoms_near": "N 1.64 -0.81 -0.22; C -1.75 0.76 0.15; N -1.01 -1.81 -0.77; Ta -0.58 2.38 -1.14; C 1.39 -1.48 2.30; Ta 2.78 -0.02 1.33; Ta -1.55 2.05 1.92; Ta 1.69 -2.75 0.56; N -0.53 1.39 -2.91; Ta -2.91 -1.23 -1.20; Ta 1.27 2.64 1.68; N -1.82 -2.15 2.09; Ta 2.97 -0.73 -1.77"}, "moving_most_across_the_top": "the guest", "at_the_end": {"neighbours": {"C": {"count": 1, "shortest_Å": 1.96, "mean_Å": 1.96}, "N": {"count": 1, "shortest_Å": 1.9, "mean_Å": 1.9}, "Ta": {"count": 6, "shortest_Å": 2.74, "mean_Å": 2.93}}, "charge_e": 0.56, "volume_Å³": 13.9, "moment_μB": 0.0}, "jump_Å": 1.24, "neighbours_left_behind": 3, "other_atoms_that_moved_over_1_Å": [], "band": [[0.0, 0.0], [0.1, 0.04], [0.4, 0.21], [0.6, 0.26], [1.0, 0.03], [1.3, -0.17], [1.2, -0.14]], "band's_warnings": ["neb_end_point"], "moved_with_spin": false, "rise_in_the_cell's_pressure_from_start_to_top_GPa": -0.42, "estimated_change_at_a_relaxed_volume_eV": {"barrier": 0.0}}, "notes_on_the_results": {"doubts": ["At the end, the guest lies over 1 Å from its place in the hop of the host's own atom."]}}], "run_times": ["r²SCAN relaxations and elastic bands in our DFT code, for a hop into a vacancy, 4 runs (111 atoms): 32 to 45 s each on one H200.", "searches for lower electronic states, and single points in r²SCAN, PBEsol and RPBE, in our DFT code, 6 runs (111 to 112 atoms): 37 to 116 s each on one H200.", "a search for paths on the learned potential PET-MAD-S 1.6, 4 runs (111 atoms): 46 to 532 s each on 4 vCPUs (AMD EPYC).", "r²SCAN relaxations and elastic bands in our DFT code, for a hop into a vacancy, 4 runs (111 atoms): 20 to 33 s each on one H100.", "searches for lower electronic states, and single points in r²SCAN, PBEsol and RPBE, in our DFT code, 9 runs (111 to 112 atoms): 36 to 128 s each on one H100.", "r²SCAN relaxations in our DFT code, of a guest on the host's site, 4 runs (112 atoms): 292 to 838 s each on 8 vCPUs (AMD EPYC 9755, Intel Xeon).", "r²SCAN relaxation of an element's crystal in our DFT code, 2 runs (1 to 4 atoms): 11 to 23 s each on 8 vCPUs (AMD EPYC).", "PBEsol relaxation of an element's crystal in our DFT code, 2 runs (1 to 4 atoms): 8 to 18 s each on 8 vCPUs (AMD EPYC).", "RPBE relaxation of an element's crystal in our DFT code, 2 runs (1 to 4 atoms): 9 to 18 s each on 8 vCPUs (AMD EPYC)."]}